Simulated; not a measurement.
{"formula": "CaLaCoFeO6", "space_group": "Pc", "property": "effective masses", "method": {"name": "r²SCAN+U without spin–orbit coupling or phonons, as the bare bands' conductivity masses, averaged over each edge's carriers at 300 K", "program": "The DFT code and BoltzTraP2 26.3.1", "known_error": "We have no test on magnets, whose masses depend strongly on the functional and the U."}, "notes": ["A carrier's mass is the harmonic mean over directions.", "The distance to the next band is the least at one k-point, among the states within 0.1 eV of the edge.", "A density-of-states mass is that of one band with both spins which would hold as many carriers.", "The moments are held in their order, which a real crystal may have lost at 300 K. Another order, even of nearly the same energy, can halve or double a heavy mass.", "These masses can depend strongly on the U, and with the same U two codes differed by a quarter in one of our tests. Real carriers in such a crystal may hop as small polarons, which are left out.", "Coordinates of k are in the reciprocal axes of the conventional cell.", "The remaining notes are on the crystal's structure and ground state.", "In our tests on oxides, the gap in r²SCAN with a U missed measured ones by 0.5 eV on average, and was about as often too wide as too narrow.", "r²SCAN+U can choose the wrong magnetic order, or give one to a crystal that really has none."], "caution": "Some of these results are doubtful; see the notes after them.", "values": {"electron_mass_mₑ": 1.0, "electron_masses_by_direction_mₑ": {"along b": 0.94, "at 5° from a": 1.0, "at 5° from the normal to the ab plane": 1.2}, "electron_density_of_states_mass_mₑ": 1.9, "effective_density_of_conduction_states_at_300_K_per_cm3": 6.4e+19, "conduction_bottom_at": "near k = (0, 0, 0.2)", "distance_to_the_next_conduction_band_of_its_spin_eV": 0.0, "distance_to_the_conduction_bottom_of_the_other_spin_eV": 0.47, "hole_mass_mₑ": 0.61, "hole_masses_by_direction_mₑ": {"at 4° from a": 0.44, "along b": 0.56, "at 4° from the normal to the ab plane": 1.1}, "hole_density_of_states_mass_mₑ": 1.3, "effective_density_of_valence_states_at_300_K_per_cm3": 3.6e+19, "valence_top_at": "zone-boundary point k = (0.5, 0, 0)", "distance_to_the_next_valence_band_of_its_spin_eV": 0.0, "distance_to_the_valence_top_of_the_other_spin_eV": 0.55}, "structure": {"cell": {"a": 5.405, "b": 5.401, "c": 9.337, "beta": 125.3}, "sites": [["Ca", "2a", 0, 0.2177, 0], ["La", "2a", 0.4889, 0.2695, 0.4996], ["Co", "2a", 0.2425, 0.2502, 0.7498], ["Fe", "2a", 0.7419, 0.2511, 0.249], ["O", "2a", 0.052, 0.0218, 0.2802], ["O", "2a", 0.4198, 0.4724, 0.2135], ["O", "2a", 0.482, 0.028, 0.7188], ["O", "2a", 0.5573, 0.2579, -0.0048], ["O", "2a", 0.9389, 0.2381, 0.5037], ["O", "2a", 1.0023, 0.4648, 0.7863]], "relaxed_in": "r²SCAN+U (U = 2.3 eV on Co and 2.5 eV on Fe)", "starting_structure": "a calculated one from the Materials Project"}, "ground_state": {"method": "r²SCAN+U", "program": "dft", "energy_above_hull_meV_per_atom": 19, "magnetic_order": "ferromagnetic"}, "notes_on_the_results": {"notes": ["HSE06 puts the conduction bottom at Γ, so the electrons' masses may differ from these.", "The gap of these bands, 0.49 eV, is well under HSE06's, 1.22, but HSE06 can overstate the gaps of such compounds, so either may be the nearer.", "The real crystal may be a metal, without these band edges."]}, "run_times": {"this_property": ["r²SCAN+U single point with band energies, 7 runs (20 atoms, 200 k-points, spin-polarised): from 37 s (bands at 1 k-point) to 2.1 min (bands at 320 k-points) on 16 vCPUs (AMD EPYC), summing to 9.6 min.", "BoltzTraP2, band interpolation and Boltzmann transport (20 atoms, 7 bands, 635 irreducible k-points): 35 s on 4 vCPUs (AMD EPYC).", "Together these used 2.6 vCPU-hours."]}}